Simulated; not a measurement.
{"formula": "SrZnF4", "space_group": "Cmc2_1", "property": "effective masses", "method": {"name": "r²SCAN without spin–orbit coupling or phonons, as the bare bands' conductivity masses, averaged over each edge's carriers at 300 K", "program": "The DFT code and BoltzTraP2 26.3.1", "known_error": "In our tests against HSE06 with spin–orbit coupling, r²SCAN's mean masses were 8% off for the electrons of 12 semiconductors and 13% off for the holes of nine, which were mostly too light."}, "notes": ["A carrier's mass is the harmonic mean over directions.", "The distance to the next band is the least at one k-point, among the states within 0.1 eV of the edge.", "Values are capped at 50 mₑ. A heavier mass is only rough, and the interpolation's noise can make it far too light.", "Coordinates of k are in the reciprocal axes of the conventional cell.", "The remaining notes are on the crystal's structure and ground state.", "The gap of a halide in r²SCAN is typically 25 to 35% too narrow, by our tests."], "caution": "Some of these results are doubtful; see the notes after them.", "values": {"electron_mass_mₑ": 0.55, "electron_masses_by_direction_mₑ": {"along c": 0.54, "along a": 0.54, "along b": 0.57}, "electron_density_of_states_mass_mₑ": 0.54, "effective_density_of_conduction_states_at_300_K_per_cm3": 1e+19, "conduction_bottom_at": "Γ", "distance_to_the_next_conduction_band_eV": 2.59, "hole_mass_mₑ": 2.3, "hole_masses_by_direction_mₑ": {"along a": 0.8, "along c": 14, "along b": "over 50"}, "hole_density_of_states_mass_mₑ": 9.4, "effective_density_of_valence_states_at_300_K_per_cm3": 7.2e+20, "valence_top_at": "zone-boundary point k = (0.5, 0.5, 0)", "distance_to_the_next_valence_band_eV": 0.0}, "structure": {"cell": {"a": 4.013, "b": 14.542, "c": 5.621}, "sites": [["Sr", "4a", 0, 0.1598, 0], ["Zn", "4a", 0, 0.415, 0.0525], ["F", "4a", 0, 0.0856, 0.5807], ["F", "4a", 0, 0.2966, 0.2541], ["F", "4a", 0, 0.3338, 0.7694], ["F", "4a", 0, 0.4624, 0.4048]], "relaxed_in": "r²SCAN", "starting_structure": "a calculated one from the Alexandria database"}, "ground_state": {"method": "r²SCAN", "program": "dft", "energy_above_hull_meV_per_atom": 15, "magnetic_order": "none"}, "notes_on_the_results": {"notes": ["Holes, whose edge lies at the zone-boundary point k = (0.5, 0.5, 0): 0.80 mₑ along a, 14.3 along c and 1000 along b, with a harmonic mean of 2.27. Their density-of-states mass, with all bands and valleys, is 9.40 mₑ. At the edge's own wavevector, the next band lies 0.27 eV lower. Among the states within 0.1 eV of the edge, that vertical distance falls to zero.", "HSE06 puts the valence top near k = (0.5, 0.5, 0.17), so the holes' masses may differ from these."]}, "run_times": {"this_property": ["r²SCAN single point with band energies, 2 runs (12 atoms, 60 k-points): 10 s (bands at 1 k-point) and 17 s (bands at 70 k-points) on 4 vCPUs (AMD EPYC).", "r²SCAN single point with band energies, 4 runs (12 atoms, 60 k-points): from 10 s (bands at 256 k-points) to 13 s (bands at 320 k-points) on 16 vCPUs (AMD EPYC), summing to 45 s.", "BoltzTraP2, band interpolation and Boltzmann transport (12 atoms, 4 bands, 522 irreducible k-points): 7 s on 4 vCPUs (AMD EPYC).", "Together these used 14 vCPU-minutes."]}}